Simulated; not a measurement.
{"formula": "SrCa2YAu4", "space_group": "R-3m", "property": "electric field gradients and quadrupole couplings", "method": {"name": "r²SCAN", "program": "dft", "known_error": "These runs use's own PAW data, which differ from the ground state's."}, "notes": ["The gradients are for atoms at rest. Vzz is the tensor's principal value of largest size. A coupling is the size of eQVzz/h, for the isotope's tabulated quadrupole moment Q (Stone, IAEA, INDC(NDS)-0833, 2021). A site's number counts its element's sites in the structure's order.", "Spin–orbit coupling is left out, which can move the gradients at and beside Au. In our tests it moved some heavy elements' by next to nothing, and Bi's in Bi₂Se₃ by over half."], "caution": "Some of these results are doubtful; see the notes after them.", "values": {"sites": {"Sr": {"Vzz_1e21_V_per_m2": 0.33, "asymmetry": 0.0, "isotope": "87Sr", "quadrupole_coupling_size_MHz": 2.41, "highest_NQR_line_MHz": 0.401}, "Ca": {"Vzz_1e21_V_per_m2": 0.38, "asymmetry": 0.0, "isotope": "43Ca", "quadrupole_coupling_size_MHz": 0.378, "highest_NQR_line_MHz": 0.081}, "Y": {"Vzz_1e21_V_per_m2": null}, "Au1": {"Vzz_1e21_V_per_m2": 8.02, "asymmetry": 0.0, "Vzz_axis": "along c (along its bonds to Ca and Sr)", "isotope": "197Au", "quadrupole_coupling_size_MHz": 106, "highest_NQR_line_MHz": 53.0}, "Au2": {"Vzz_1e21_V_per_m2": -6.73, "asymmetry": 0.0, "Vzz_axis": "along c (towards a neighbouring Y)", "isotope": "197Au", "quadrupole_coupling_size_MHz": 89.1, "highest_NQR_line_MHz": 44.5}}}, "structure": {"cell": {"a": 5.126, "c": 25.605}, "sites": [["Sr", "3a", 0, 0, 0], ["Ca", "6c", 0, 0, 0.2495], ["Y", "3b", 0, 0, 0.5], ["Au", "6c", 0, 0, 0.1316], ["Au", "6c", 0, 0, 0.3832]], "relaxed_in": "r²SCAN", "starting_structure": "a calculated one from the Alexandria database"}, "ground_state": {"method": "r²SCAN", "program": "dft", "energy_above_hull_meV_per_atom": 46, "magnetic_order": "none"}, "notes_on_the_results": {"notes": ["In 10²¹ V/m², Vzz comes out as +0.07 (asymmetry 0.00) at Y. That isn't given as a value, since it changes much with the k-points.", "By Löwdin's projections in the DFT code, Au1's d orbitals hold 9.66 electrons, and dxy + dx²−y² − (dxz + dyz)/2 − dz² is −0.01, with z along the axis of Vzz; Au2's d orbitals hold 9.68 electrons, and dxy + dx²−y² − (dxz + dyz)/2 − dz² is +0.01, with z along the axis of Vzz. These counts move charge from anions to cations, so they compare only between sites with like neighbours, and to about 0.03 electron. A positive imbalance makes Vzz more positive, but uneven p orbitals, which aren't counted, often outweigh it.", "The gradient at Au1 and Au2 is less sure than the known error says. Those of linear gold(I) were 11 to 38% too small, and those of square-planar gold(III) up to 1.9 mm/s off, most of all where the measured one is near zero.", "At Sr and Ca, a coarser mesh of k-points may change the gradient by up to a quarter, or by 0.04 × 10²¹ V/m² where it is small."]}, "run_times": {"this_property": ["r²SCAN single point with electric field gradients (8 atoms, 2,048 k-points): 88 s on 4 vCPUs (Intel Xeon).", "r²SCAN single point with electric field gradients on a coarser k-mesh as a check (8 atoms, 1,323 k-points): 52 s on 4 vCPUs (Intel Xeon).", "r²SCAN single point (8 atoms, 500 k-points): 26 s on 4 vCPUs (AMD EPYC).", "Together these used 11 vCPU-minutes."]}}